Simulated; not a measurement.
{"material": "amorphous SiO₂/largely crystalline HfO₂ with an oxide layer of In, at 3.6×10¹⁴ cations/cm²", "family": "thinner and thicker dipole layers between amorphous silica and largely crystalline hafnia", "design": {"dopant": "In", "codopant": null, "share": 50, "cations": 4}, "added_cations_1e14_per_cm2": {"In": 3.63}, "method": "Learned potentials made this structure. NEP89 quenched the two films, and PET-MAD relaxed them, and then, with every mass set to 25 u, melted the middle of the stack at 5000 K, held it at 3200 K for 4.5 ps, cooled it to 1400 K in 9 ps and then to 100 K, and relaxed it. r²SCAN at 500 eV (PAW, Γ point, dipole correction) then relaxed it for up to 12 steps, towards 0.12 eV/Å. Atoms tagged 0 stayed where the potentials put them, and those tagged 2 moved as one body. The undoped stacks' and crystalline oxides' values were calculated beforehand in the DFT code, with the same PAW files. A threshold shift is the vacuum step of a blank, which is the same stack with a layer of HfO₂, less this stack's. The blank's layer has as many cations as this one. What HSE06 adds to the blank is taken from a blank with eight. No cell was tested for whether bonds still join the silica to the hafnia.", "check_against_measurements": "At this dose the method failed its check. With La, Al and Y, mean shifts from the blank were 0.165 V off, where predicting no shift gives 0.166, though the three came out in the measured order. From the stack with no layer, which wasn't the check's zero, they were 0.05 V off. The measured values were interpolated or scaled from other doses, and the other elements and quantities are unchecked at this one. No measured shift was compared for In.", "limits": "There is no silicon channel, gate metal or fixed charge, and the layer was put at the interface by hand. The potentials have no explicit long-range electrostatics. PET-MAD's energies favour large dipoles more than r²SCAN's do, so it probably exaggerates differences between layers. The slab's free faces can set its gap. The melt's height is fixed by an assumed volume for each oxide, which the added thickness mostly repeats.", "note": "This is one small glass. Its step scatters from glass to glass by 0.6 to 1.2 V, depending on the layer, so only the mean of many is a prediction. A state's shares are as the DFT code divides it among the atoms, and another division would give other shares.", "zero_of_the_shifts": "The blank only adds HfO₂ to HfO₂, which should shift nothing, yet its vacuum step lies 0.21 ± 0.05 V from that of the stack with no layer, for an unknown cause. So the zero of these shifts is unsure by about that much, and those from the blank were mostly more negative than the measured ones. This layer's mean shift is negative from the blank and positive from the stack with no layer, so the calculation doesn't show which way it moves a threshold.", "threshold_shift_of_all_cells_V": {"mean": -0.152, "standard_error": 0.062, "cells": 127, "mean_from_the_stack_with_no_layer": 0.06}, "r2SCAN": {"vacuum_step_hafnia_less_silica_eV": -0.784, "slab_gap_eV": 2.984, "highest_filled_state_shares": {"Si": 0.0, "O": 0.95, "Hf": 0.04, "In": 0.01}, "lowest_empty_state_shares": {"Si": 0.03, "O": 0.52, "Hf": 0.08, "In": 0.37}, "threshold_shift_V": -1.155, "largest_force_left_eV_per_angstrom": 0.084, "dopants": {"In": {"effective_coordination_number": 4.5, "oxygen_bond_angstrom": 2.128, "share_of_its_oxygens_on_Si": 0.36, "share_of_its_oxygens_on_Hf": 0.64}}, "Si_O_Si_bridges": 44, "oxygens_on_one_Si": 8, "O_O_bonds": 0}, "structure_from_the_learned_potentials": {"cell_angstrom": [10.5, 10.5, 28.0], "elements": "Si O O Si O O O O O O O O O O Si O O O O Si O Si O Si O O O Si O O Si O Si Si O O O O O Si O O Si Si Si Si Si O O O O O O Si Si O O O Si Si Si Si O O O O O O Si Si O O O O O Hf O O Hf Hf O O O Hf Hf O Hf O Hf O O Hf O O O O O O O O O O Hf Hf O Hf O Hf Hf Hf O O Hf O O O O O O O O Hf O O O O O O Hf O O Hf O Hf Hf O Hf O Hf Hf Hf O O O O O O In O In In In O O", "tags": "0110000011001011011111110101001001100110111010111110011011000011000001101222211212122212221112222212212111211111211122111211212112221111222121221111111111", "positions_angstrom": [[5.218, 5.362, 8.027], [1.517, 6.173, 11.343], [8.041, 3.788, 9.265], [4.324, 3.213, 6.139], [1.137, 1.319, 5.954], [6.629, 0.207, 6.157], [0.399, 10.289, 8.108], [4.559, 6.758, 7.468], [1.718, 5.476, 8.938], [4.77, 2.389, 11.775], [2.836, 3.386, 5.497], [2.194, 7.564, 6.684], [0.961, 8.074, 9.782], [7.838, 1.337, 8.274], [1.704, 3.826, 9.133], [9.776, 5.941, 9.971], [4.456, 1.588, 6.267], [9.105, 9.264, 9.821], [6.189, 7.066, 11.434], [10.006, 1.367, 12.927], [5.134, 5.481, 9.643], [4.252, 9.992, 9.426], [3.514, 0.81, 10.034], [6.305, 2.866, 12.148], [0.028, 6.51, 5.536], [9.516, 0.588, 11.604], [10.154, 7.907, 7.69], [0.829, 6.46, 9.935], [5.563, 3.87, 5.262], [4.366, 4.037, 7.561], [0.224, 4.137, 13.735], [4.326, 9.26, 6.316], [7.028, 4.199, 5.964], [9.436, 4.593, 9.086], [9.94, 8.525, 12.257], [3.38, 8.829, 8.68], [7.637, 2.713, 6.172], [7.463, 9.392, 11.806], [5.114, 9.306, 10.591], [1.472, 2.885, 6.233], [4.065, 5.769, 12.256], [5.303, 8.754, 13.166], [6.042, 8.672, 11.735], [0.607, 7.782, 6.366], [2.413, 5.948, 12.606], [0.201, 0.11, 6.487], [9.024, 9.544, 11.426], [6.34, 4.46, 11.742], [10.333, 2.944, 12.656], [6.647, 2.748, 13.686], [6.364, 6.008, 14.341], [1.792, 2.91, 7.825], [9.182, 0.542, 6.176], [5.439, 5.658, 11.214], [7.21, 2.375, 9.446], [9.522, 5.233, 7.586], [5.558, 2.557, 9.322], [2.953, 3.355, 10.083], [10.381, 8.952, 8.922], [7.81, 1.194, 6.672], [5.103, 0.162, 6.709], [3.623, 8.076, 7.255], [0.139, 3.574, 9.559], [7.301, 2.084, 11.067], [5.194, 0.178, 8.316], [0.514, 9.245, 5.652], [6.644, 5.122, 7.259], [0.252, 3.848, 5.76], [9.777, 5.136, 5.998], [4.196, 2.286, 10.254], [1.754, 4.727, 13.419], [8.309, 4.967, 5.277], [3.823, 4.402, 19.133], [5.532, 8.439, 20.913], [5.533, 5.72, 20.728], [2.035, 6.975, 22.31], [2.034, 5.721, 20.728], [7.149, 1.762, 18.749], [7.556, 8.612, 17.327], [5.53, 1.719, 22.302], [9.01, 2.134, 16.784], [3.78, 0.426, 22.666], [2.531, 7.347, 13.452], [7.281, 9.557, 21.199], [0.282, 4.312, 21.216], [2.029, 3.194, 20.92], [0.231, 3.362, 17.157], [7.278, 2.866, 22.736], [9.029, 1.719, 22.304], [9.032, 3.198, 20.923], [8.936, 1.156, 14.182], [2.244, 5.605, 18.593], [7.396, 9.755, 19.067], [7.281, 8.121, 22.732], [2.025, 0.471, 20.715], [9.036, 5.725, 20.735], [9.028, 0.472, 20.715], [2.034, 8.441, 20.912], [2.189, 9.775, 17.193], [0.279, 2.866, 22.738], [5.53, 0.468, 20.714], [0.38, 9.064, 15.395], [3.782, 4.309, 21.209], [1.952, 0.764, 18.567], [9.359, 7.614, 18.132], [3.732, 8.491, 17.492], [3.783, 8.123, 22.731], [0.378, 8.683, 17.364], [5.545, 5.474, 18.538], [8.208, 5.983, 15.03], [7.297, 4.54, 19.131], [3.762, 1.699, 18.422], [5.532, 6.973, 22.311], [5.642, 9.416, 17.202], [2.151, 4.215, 17.128], [3.841, 9.786, 19.12], [7.278, 0.425, 22.671], [3.785, 5.678, 22.683], [1.412, 1.663, 16.722], [3.999, 6.863, 18.599], [0.182, 2.02, 18.82], [3.783, 9.558, 21.195], [8.979, 5.02, 16.679], [0.217, 4.825, 18.85], [7.283, 5.678, 22.689], [8.156, 7.82, 15.555], [9.033, 8.444, 20.921], [0.352, 9.859, 19.043], [8.804, 5.749, 18.566], [5.532, 3.193, 20.917], [0.29, 5.678, 22.692], [2.028, 1.719, 22.303], [0.275, 3.399, 15.144], [5.565, 0.597, 18.487], [4.777, 7.117, 14.071], [5.592, 1.64, 16.511], [0.284, 9.559, 21.197], [0.277, 0.424, 22.672], [9.035, 6.976, 22.317], [8.896, 0.922, 18.645], [7.281, 4.312, 21.214], [9.091, 10.073, 17.053], [3.78, 2.867, 22.732], [0.287, 8.122, 22.73], [1.725, 7.232, 17.547], [5.305, 4.64, 16.795], [0.822, 0.538, 13.519], [7.332, 2.018, 15.454], [4.138, 7.66, 15.744], [4.012, 3.11, 16.957], [10.464, 0.694, 15.572], [0.99, 8.854, 13.486], [9.635, 5.354, 13.769], [6.971, 6.827, 18.007]]}, "structure_after_r2SCAN": {"cell_angstrom": [10.5, 10.5, 28.0], "elements": "Si O O Si O O O O O O O O O O Si O O O O Si O Si O Si O O O Si O O Si O Si Si O O O O O Si O O Si Si Si Si Si O O O O O O Si Si O O O Si Si Si Si O O O O O O Si Si O O O O O Hf O O Hf Hf O O O Hf Hf O Hf O Hf O O Hf O O O O O O O O O O Hf Hf O Hf O Hf Hf Hf O O Hf O O O O O O O O Hf O O O O O O Hf O O Hf O Hf Hf O Hf O Hf Hf Hf O O O O O O In O In In In O O", "tags": "0110000011001011011111110101001001100110111010111110011011000011000001101222211212122212221112222212212111211111211122111211212112221111222121221111111111", "positions_angstrom": [[5.218, 5.362, 8.027], [1.59, 6.265, 11.394], [8.065, 3.786, 9.269], [4.324, 3.213, 6.139], [1.137, 1.319, 5.954], [6.629, 0.207, 6.157], [0.399, 10.289, 8.108], [4.559, 6.758, 7.468], [1.774, 5.444, 9.009], [4.862, 2.356, 11.829], [2.836, 3.386, 5.497], [2.194, 7.564, 6.684], [0.98, 8.067, 9.758], [7.838, 1.337, 8.274], [1.735, 3.789, 9.164], [9.829, 5.923, 9.991], [4.456, 1.588, 6.267], [9.118, 9.218, 9.845], [6.244, 6.988, 11.481], [10.188, 1.202, 12.962], [5.198, 5.447, 9.642], [4.304, 9.95, 9.444], [3.597, 0.747, 10.129], [6.428, 2.79, 12.185], [0.028, 6.51, 5.536], [9.595, 0.479, 11.656], [10.154, 7.907, 7.69], [0.877, 6.458, 9.975], [5.563, 3.87, 5.262], [4.366, 4.037, 7.561], [0.417, 3.939, 13.788], [4.326, 9.26, 6.316], [7.028, 4.199, 5.964], [9.465, 4.588, 9.094], [10.028, 8.417, 12.263], [3.38, 8.829, 8.68], [7.637, 2.713, 6.172], [7.534, 9.295, 11.856], [5.216, 9.212, 10.541], [1.472, 2.885, 6.233], [4.151, 5.637, 12.223], [5.346, 8.7, 13.162], [6.101, 8.604, 11.743], [0.607, 7.782, 6.366], [2.523, 5.866, 12.597], [0.201, 0.11, 6.487], [9.09, 9.446, 11.465], [6.444, 4.385, 11.75], [10.502, 2.774, 12.7], [6.868, 2.601, 13.697], [6.586, 5.966, 14.38], [1.792, 2.91, 7.825], [9.182, 0.542, 6.176], [5.528, 5.57, 11.216], [7.239, 2.367, 9.456], [9.522, 5.233, 7.586], [5.584, 2.543, 9.353], [2.981, 3.28, 10.104], [10.381, 8.952, 8.922], [7.81, 1.194, 6.672], [5.103, 0.162, 6.709], [3.623, 8.076, 7.255], [0.16, 3.554, 9.566], [7.37, 2.016, 11.051], [5.194, 0.178, 8.316], [0.514, 9.245, 5.652], [6.644, 5.122, 7.259], [0.252, 3.848, 5.76], [9.777, 5.136, 5.998], [4.253, 2.242, 10.32], [1.864, 4.607, 13.331], [8.309, 4.967, 5.277], [4.345, 4.155, 19.161], [6.05, 8.205, 20.971], [6.051, 5.486, 20.787], [2.553, 6.741, 22.369], [2.552, 5.487, 20.787], [7.615, 1.518, 18.832], [8.037, 8.397, 17.371], [6.048, 1.485, 22.36], [9.439, 1.928, 16.846], [4.298, 0.192, 22.725], [2.685, 7.205, 13.513], [7.799, 9.323, 21.257], [0.8, 4.078, 21.275], [2.547, 2.96, 20.978], [0.658, 3.171, 17.196], [7.796, 2.633, 22.794], [9.546, 1.486, 22.363], [9.549, 2.964, 20.982], [9.196, 0.989, 14.271], [2.748, 5.376, 18.643], [7.884, 9.51, 19.12], [7.799, 7.887, 22.791], [2.543, 0.237, 20.774], [9.554, 5.492, 20.793], [9.546, 0.238, 20.774], [2.552, 8.208, 20.971], [2.657, 9.567, 17.274], [0.797, 2.632, 22.796], [6.048, 0.235, 20.773], [0.811, 8.915, 15.438], [4.299, 4.075, 21.267], [2.382, 0.577, 18.616], [9.832, 7.422, 18.193], [4.191, 8.272, 17.555], [4.301, 7.889, 22.79], [0.859, 8.484, 17.405], [6.079, 5.218, 18.593], [8.377, 5.715, 15.23], [7.823, 4.338, 19.206], [4.219, 1.454, 18.501], [6.05, 6.739, 22.37], [6.117, 9.16, 17.249], [2.638, 3.99, 17.167], [4.378, 9.523, 19.185], [7.796, 0.191, 22.73], [4.303, 5.444, 22.742], [1.81, 1.438, 16.762], [4.516, 6.593, 18.577], [0.646, 1.831, 18.884], [4.3, 9.324, 21.253], [9.469, 4.76, 16.785], [0.724, 4.613, 18.897], [7.8, 5.444, 22.747], [8.624, 7.556, 15.6], [9.55, 8.21, 20.979], [0.82, 9.654, 19.093], [9.327, 5.551, 18.636], [6.05, 2.96, 20.976], [0.808, 5.445, 22.75], [2.546, 1.485, 22.362], [0.676, 3.181, 15.167], [6.035, 0.343, 18.554], [4.967, 6.996, 14.043], [6.023, 1.393, 16.597], [0.801, 9.326, 21.255], [0.795, 0.191, 22.73], [9.552, 6.742, 22.375], [9.367, 0.702, 18.708], [7.799, 4.078, 21.272], [9.544, 9.863, 17.097], [4.297, 2.633, 22.791], [0.804, 7.888, 22.789], [2.188, 7.028, 17.67], [5.951, 4.326, 16.842], [1.015, 0.355, 13.477], [7.678, 1.885, 15.498], [4.443, 7.488, 15.755], [4.505, 2.895, 17.05], [10.827, 0.528, 15.606], [1.115, 8.68, 13.471], [9.745, 5.066, 13.926], [7.471, 6.552, 17.937]]}, "run_times": ["melt and quench of 2 cells with the learned potential PET-MAD, 64 runs (154 atoms): 1,990 to 5,156 s each on 4 vCPUs (AMD EPYC, Intel Xeon).", "r²SCAN relaxation, 127 runs (154 atoms): 94 to 569 s each on 16 vCPUs (AMD EPYC, Intel Xeon).", "HSE06 single point, 4 runs (154 atoms): 332 to 412 s each on 16 vCPUs (AMD EPYC)."]}